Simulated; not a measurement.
{"material": "amorphous Sn₂₉In₂₈Zr₂₅Ga₁₈ oxide", "nominal_atomic_percent": {"Ga": 6.5, "In": 10.11, "O": 63.9, "Sn": 10.47, "Zr": 9.03}, "how_its_cells_were_made": "The learned potential PET-MAD-S 1.6 cooled 6 melts of about 99 atoms (starting temperature 3700 to 4200 K) at 82 to 260 K/ps, with its pressure corrected to DFT's, to 45% of their starting temperature, and then to 300 K in a few ps. VASP, in r²SCAN+rVV10 without spin, then relaxed each glass's atoms and volume at 0 K. Springs kept the hot anions from pairing. So fast a quench leaves more disorder than a real glass has, and the composition may really crystallise or unmix.", "cells": 6, "density": {"method": "The volume that VASP's r²SCAN+rVV10 gave after the learned potential's quench.", "known_error": "It was 4% from the measured density (root mean square) in 45 oxide glasses and dense films.", "g_per_cm3": 6.15}, "thermal_conductivity": {"method": "Calculated by the harmonic theory of Allen and Feldman, in r²SCAN+rVV10 without spin, by our plane-wave PAW DFT code. That relaxed each cell's atoms again at its volume, to 0.003 eV/Å, and found its force constants by perturbation theory, at 500 eV and Γ. They were interpolated to 4×4×4 wavevectors, with the long-ranged forces of the Born charges. A mode's diffusivity sums its couplings to the others by the heat flux, and we gave that sum's delta function a Gaussian's standard deviation of 1 to 1.1 meV, which is four spacings of the lower half of the modes. The modes have Bose–Einstein statistics, and the structure is frozen at every temperature. Anharmonicity, the long free paths of sound waves, any electrons' heat and a film's interfaces are left out.", "known_error": "It usually reads low, and it failed its check on films. For about 55 bulk oxide glasses at room temperature, it gave a median 0.8 of the measured value, and 0.65 to 1.1 for eight in ten. About a quarter of those were measured as diffusivities, which we multiplied by our own heat capacities. For 19 oxide and nitride films the median was 0.8 too, but that range was 0.5 to 1.6, and it predicted the changes between one laboratory's films no better than assuming none. In–Zn and In–Ga–Zn oxides read 0.45 to 0.75, and no oxide of Hf or Zr could be checked. Other temperatures are nearly unchecked, and the cold values can be much lower still, as Si₃N₄'s was at 100 K.", "numerical_tests": "In tests on three to fourteen oxide cells each, other k-points, a higher cutoff or HSE06 moved the value at 300 K by under 2%. Twice the atoms moved Al₂O₃'s by 2%, and SiO₂'s by −1 ± 8%. VASP's force constants, with our own sum, agreed within 3% in two cells.", "at_300_k_w_per_m_k": 0.875, "its_standard_error_over_the_cells": 0.009, "by_cell_at_300_k_w_per_m_k": {"1": 0.863, "2": 0.869, "3": 0.877, "4": 0.863, "5": 0.919, "6": 0.857}, "thermal_diffusivity_at_300_k_mm2_per_s": 0.351, "by_temperature_w_per_m_k": {"100 K": 0.453, "150 K": 0.618, "200 K": 0.735, "250 K": 0.817, "300 K": 0.875, "400 K": 0.945, "500 K": 0.984, "600 K": 1.01}}, "minimum_thermal_conductivity": {"method": "Cahill and Pohl's formula, for comparison, with the speeds of sound from Voigt's averages of VASP's r²SCAN+rVV10 elastic constants. For those a learned potential proposed how the ions follow a strain.", "known_error": "For about 75 oxides and nitrides, the value at 300 K was a median 1.0 times the measured one, and 0.7 to 1.6 for eight in ten. Such cells' Young's moduli average about a fifth under the measured ones, so the speeds are probably a tenth low.", "longitudinal_and_transverse_speeds_km_per_s": [5.33, 2.75], "at_300_k_w_per_m_k": 0.98, "at_high_temperature_w_per_m_k": 1.1}, "thermodynamics": {"method": "Our harmonic sums over the same r²SCAN+rVV10 modes of our DFT code, at constant volume.", "known_error": "They weren't checked against measurements. They leave out anharmonicity, expansion, the glass transition and the configurational entropy.", "heat_capacity_j_per_g_k": {"100 K": 0.169, "150 K": 0.254, "200 K": 0.32, "250 K": 0.369, "300 K": 0.405, "400 K": 0.45, "500 K": 0.475, "600 K": 0.491}, "vibrational_entropy_at_300_k_j_per_k_and_mole_of_atoms": 20.1, "zero_point_energy_mev_per_atom": 66.7}, "vibrations": {"method": "Our sums over the same harmonic r²SCAN+rVV10 modes and Allen–Feldman diffusivities of our DFT code, with the cells pooled. A participation ratio is 1 where all atoms share a mode's energy equally.", "known_error": "They weren't checked against measurements. In four cells of various glasses, VASP's wavenumbers agreed within about 5 cm⁻¹ (root mean square). So small a cell describes the lowest band poorly, and overstates a localised mode's participation ratio.", "columns": ["per cent of the modes", "their mean diffusivity in mm²/s", "per cent of the conductivity at 300 K", "their mean participation ratio at Γ", "per cent of the infrared intensity at Γ, by the Born charges of every cell"], "by_wavenumber_per_cm": {"0 to 50": [1.5, 0.991, 5.5, 0.17, 0.2], "50 to 100": [7.1, 0.526, 13.8, 0.26, 0.8], "100 to 150": [10.1, 0.451, 16.5, 0.31, 1.7], "150 to 200": [9.5, 0.409, 13.7, 0.38, 4.1], "200 to 250": [9.3, 0.347, 10.9, 0.4, 6.8], "250 to 300": [8.6, 0.301, 8.3, 0.4, 9.1], "300 to 350": [7.2, 0.26, 5.7, 0.38, 10.5], "350 to 400": [6.2, 0.256, 4.6, 0.32, 10.5], "400 to 450": [6.5, 0.26, 4.5, 0.29, 14.3], "450 to 500": [6.1, 0.287, 4.3, 0.29, 12.3], "500 to 550": [6.0, 0.278, 3.8, 0.28, 9.6], "550 to 600": [5.6, 0.272, 3.1, 0.27, 7.5], "600 to 650": [5.3, 0.245, 2.4, 0.25, 5.2], "650 to 700": [4.5, 0.218, 1.7, 0.21, 3.3], "700 to 750": [4.0, 0.163, 1.0, 0.14, 2.7], "750 to 800": [2.0, 0.073, 0.2, 0.07, 1.1], "800 to 850": [0.4, 0.048, 0.0, 0.03, 0.2], "850 to 900": [0.1, 0.051, 0.0, 0.01, 0.2]}}, "dielectric_response": {"method": "Perturbation theory in r²SCAN+rVV10 by our DFT code, on a shifted 2×2×2 mesh, with the ions' part from the harmonic modes at Γ. One soft mode can dominate that part in a cell, so these are medians over every cell.", "known_error": "These weren't themselves checked against measurements. In 356 oxide cells both constants were a median 2% above those of a method in VASP, whose static constant erred by about 25% against measured oxides. That one was 1.6 to 1.8 times too high for five of nine films with much La or Zr, and only 0.4 to 0.6 of the four highest measured constants, those of Nb₂O₅, SrTa₂O₆, LaLuO₃ and a bismuth borate.", "electronic_dielectric_constant": 4.28, "static_dielectric_constant": 16.6, "mean_born_charges_e": {"Ga": 3.09, "In": 3.36, "O": -2.22, "Sn": 4.12, "Zr": 4.93}}, "notes_on_the_results": {"remarks": ["1 of the 6 melts showed Bragg peaks at first, and ended amorphous only when cooled again, faster."]}, "run_times": ["r²SCAN+rVV10 relaxation, perturbation theory with a field and Allen–Feldman sums in our DFT code, 6 runs (97 to 102 atoms): 528 to 638 s each on 16 vCPUs (AMD EPYC)."]}